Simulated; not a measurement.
{"formula": "Co2RuGa4", "space_group": "I4/mmm", "property": "magnetic ground state among collinear orders", "method": {"name": "r²SCAN", "program": "dft", "known_error": "On metals of V to Ni other than oxides and halides in our tests, it told rightly whether a magnet has a net moment or is an antiferromagnet in 82 of 96, made strong magnets' net moments 14% too large on average, and gave moments to 13 of 22 that have no magnetic order. Its competing phases and elements may have used any of our builds. Put on one zero, their energies agreed within 0.13 meV per atom in nine of ten, but about one magnetic run in fifty ended in another state."}, "notes": ["The moments are spins alone, and a site's is that within a sphere whose radius is about 0.4 of its atom's shortest bond.", "Moments that are too large can reverse the polarisation's sign, as they do in iron.", "r²SCAN puts the magnetic metals Cr, Fe and Co too low in energy beside many of their compounds, so one that has been made can seem unstable, most of all where that element is among its competing phases.", "In our tests r²SCAN made most magnetic metals' net moments too large, a few by over half. A weak moment can be several times too large, and even a large one may not be real."], "caution": "Some of these results are doubtful; see the notes after them.", "values": {"magnetic_order": "ferrimagnetic", "kind_of_order_is_decided_in_this_method": false, "net_moment_μB_per_formula_unit": 0.6, "magnetisation_T": 0.072, "site_moments_μB": {"Co": 0.56, "Ru": -0.3}, "spin_polarisation_at_fermi_level_percent": -9, "list_of_orders": [{"order": "the ground state's order (spins opposed in all of the Co–Ru pairs at 2.87 Å, none of the Co–Co pairs at 2.91 Å and none at 4.06 Å)", "energy_meV_per_magnetic_atom": 0}, {"order": "spins opposed in none of the Co–Co pairs at 2.91 Å and half at 4.06 Å (no moment on Ru)", "energy_meV_per_magnetic_atom": 3.6}, {"order": "spins opposed in none of the Co–Co pairs at 2.91 Å and all at 4.06 Å (no moment on Ru)", "energy_meV_per_magnetic_atom": 3.6}]}, "structure": {"cell": {"a": 5.74, "c": 5.818}, "sites": [["Co", "4c", 0, 0.5, 0], ["Ru", "2a", 0, 0, 0], ["Ga", "8f", 0.25, 0.25, 0.25]], "relaxed_in": "r²SCAN", "starting_structure": "a calculated one from the Alexandria database"}, "ground_state": {"method": "r²SCAN", "program": "dft", "energy_above_hull_meV_per_atom": 84}, "notes_on_the_results": {"notes": ["By their coarse meshes of k-points, the list's energies can be several meV off.", "The polarisation is averaged over about 0.1 eV, and is negative since it favours the minority spin.", "The magnetic order is undecided, since the lowest states are too close to rank with confidence. One of them has opposed spins and no net moment, and the values are for another. Spins are opposed in all of the Co–Ru pairs at 2.87 Å and in none of the Co–Co pairs at 2.91 Å.", "This is the lowest state found from nine collinear starts. The list's distances and energies, per Co or Ru atom, are from rougher runs with fewer k-points, on the structure relaxed from parallel spins. Some spins of a parallel start turned over by themselves, so there is no relaxed parallel state to compare with. The list leaves out further states, from +22 up."]}}